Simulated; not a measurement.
{"formula": "La2ScAlO6", "space_group": "P2_1/c", "property": "point defect", "of": {"defect": "Mg on La's site"}, "method": {"name": "HSE06 supercell at one k-point, with the atoms held where r²SCAN left them after a search in PBEsol, and corrected for its size", "program": "VASP 6.6.1, with our DFT code for the band gap and the permittivities, and pydefect 0.10.1 for the correction", "known_error": "Only two deep acceptors' levels were checked, which were 0.06 and 0.13 eV deeper than measured; it binds localised holes less deeply than our study in r²SCAN, by up to 2 eV in the widest gaps."}, "notes": ["Charges from +1 to −1 were calculated, in a supercell of 80 atoms whose images lie 11.1 Å apart. There, at one mean-value k-point, away from Γ, VASP relaxed ten defect structures with PBEsol, and then, with r²SCAN, the best at each charge that the defect held. A relaxation stops, often at its first step in the second functional, once it is predicted to gain under 4 meV more in the first or 8 meV in the second, and that gain is counted. One that runs out of steps may have up to 50 meV left. The size correction (after Kumagai and Oba) uses a static permittivity of 26 to 30 by axis.", "This Mg has no valence electron left to give once the defect's charge is −1, so at +1 the further holes are on the host's atoms. Only the nearest neighbours are listed, so longer bonds may be left out.", "The remaining notes are on the crystal's structure and ground state.", "The gap in r²SCAN is typically 20 to 30% too narrow, by our tests."], "caution": "Some of these results are doubtful; see the notes after them.", "values": {"host_band_gap_eV": 5.91, "stable_charges": [1, -1], "transition_levels": [{"charges": "+1/-1", "above_valence_band_eV": 0.84, "below_conduction_band_eV": 5.07}]}, "structure": {"cell": {"a": 5.555, "b": 5.548, "c": 9.593, "beta": 125.12}, "sites": [["La", "4e", 0.257, 0.0227, 0.7509], ["Sc", "2a", 0, 0, 0], ["Al", "2d", 0.5, 0, 0.5], ["O", "4e", 0.1869, 0.0118, 0.2605], ["O", "4e", 0.2743, 0.7136, 0.0391], ["O", "4e", 0.3273, 0.2322, 0.0394]], "relaxed_in": "r²SCAN", "starting_structure": "a calculated one from the Alexandria database"}, "ground_state": {"method": "r²SCAN", "program": "our DFT code", "energy_above_hull_meV_per_atom": 17, "magnetic_order": "none"}, "notes_on_the_results": {"notes": ["VASP then ran HSE06 on three of the defect's structures and on the perfect cell, with the atoms held. Those are the states that were stable in r²SCAN or might become so, and the hybrid hasn't tested any other charge. The valence-band top is the perfect cell's highest level, moved by r²SCAN's step from its k-point to the true top, and the gap of 5.9 eV is HSE06's by our DFT code.", "As the Fermi level rises through the gap, the defect's charge goes from +1 to −1. (+1/−1) lies 0.84 eV above the valence-band top and 5.07 eV below the conduction-band bottom. It takes more than one electron at once (negative U), and there the charge 0 lies 0.38 eV higher.", "Counting from the valence-band top, the study from r²SCAN's energies, in the same gap, has (+1/0) at 0.74 eV; (0/−1) at 0.83 eV. That study's energy at a charge of 0 isn't plain r²SCAN's, whose self-interaction tends to spread a carrier. The trapped hole's energy is taken from its orbital, as calculated in the same structure without that carrier.", "At a charge of −1, it has 4 O at 2.05 to 2.13 Å, where La had 8 O at 2.41 to 2.85 Å (of which 5 O are now 3.25 to 3.54 Å away), and lies 0.8 Å off the site. At a charge of +1, it has 7 O at 2.11 to 2.87 Å, where La had 8 O at 2.41 to 2.85 Å (of which 2 O are now 3.12 to 3.35 Å away), and lies 0.6 Å off the site, and one O atom has moved 1.4 Å towards the defect's site, and two O have formed a bond of 1.52 Å.", "At a charge of +1, HSE06 leaves a force of 0.8 eV/Å, net of any in the perfect cell, on an atom, so that state might gain up to some tenths of an eV by relaxing. With self-interaction taken out, the study in r²SCAN traps a hole 0.83 eV from the valence-band top, at a charge of 0. Methods can differ by half an eV or more on such a carrier, even on one structure.", "Much of the conduction-band bottom lies on La, whose 4f levels r²SCAN misplaces, so the defect's levels are less sure than usual.", "HSE06 often makes so wide a gap too narrow, by a few tenths of an eV or, in the widest, by over 2 eV, so levels may lie further from one edge or both than is given, and one just inside the true gap may be missed."]}, "run_times": {"this_property": ["Our DFT code, r²SCAN single point (20 atoms, 36 k-points): 9 s on 4 vCPUs (Intel Xeon).", "Our DFT code, HSE06 single point with band energies (20 atoms, 24 k-points, bands at 4 k-points): 1.7 min on 16 vCPUs (AMD EPYC).", "Our DFT code, r²SCAN single point with band energies (20 atoms, 72 k-points, bands at 4 k-points): 17 s on 4 vCPUs (Intel Xeon).", "Our DFT code, r²SCAN DFPT Γ-point phonons, permittivity and Born charges with their ground state (20 atoms, 36 k-points, further k-points of its own for the field's response): 44 s on 16 vCPUs (AMD EPYC).", "pydefect, finite-size charge corrections, 21 runs: 2 to 3 s each on 4 vCPUs, summing to 46 s.", "Its runs, timed or not, include those on the perfect crystal, and the semilocal search for the defect's structures."]}}